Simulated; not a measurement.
{"formula": "Sb2Se3", "space_group": "P2_1/c", "property": "surface energy and band edges", "of": {"face": "(1 1 -2)", "termination": "Se, with Sb at 1.05 Å, Se at 1.20 Å, Sb at 1.57 Å, Se at 1.76 Å and Sb at 2.05 Å beneath it as cut"}, "method": {"name": "r²SCAN+rVV10 on a slab", "program": "dft"}, "notes": ["The cut isn't flat, but goes round some atoms.", "The slab is bare and stoichiometric. A learned potential (PET-OMat) chose its cut and starting positions, from which r²SCAN+rVV10 relaxed it, with its middle held.", "The values leave out spin–orbit coupling.", "The remaining notes are on the crystal's structure and ground state.", "Without spin–orbit coupling, a narrow gap in r²SCAN+rVV10 of a compound of Sb, Te, Hg or Tl can be too wide as well as too narrow."], "caution": "Some of these results are doubtful; see the notes after them.", "structure": {"cell": {"a": 4.282, "b": 10.232, "c": 13.724, "beta": 107.64}, "sites": [["Sb", "4e", 0.0932, 0.1746, 0.4886], ["Sb", "4e", 0.3639, 0.1816, 0.76], ["Se", "4e", 0.0968, 0.606, 0.6015], ["Se", "4e", 0.3455, 0.0909, 0.345], ["Se", "4e", 0.4089, 0.7021, 0.3798]], "relaxed_in": "r²SCAN+rVV10", "starting_structure": "a calculated one from the Open Quantum Materials Database", "slab": {"atoms": 100, "thickness_A": 18.9, "surface_cell": {"a": 11.09, "b": 13.8, "gamma": 97.1}}}, "values": {"surface_energy_J_per_m2": null, "ionisation_energy_eV": null, "electron_affinity_eV": null}, "ground_state": {"method": "r²SCAN+rVV10", "program": "dft", "energy_above_hull_meV_per_atom": 25, "magnetic_order": "none"}, "notes_on_the_results": {"notes": ["More than 3.5 Å below the face, neighbouring atoms move 0.5 Å against each other as the slab relaxes, so it may no longer be a piece of this crystal. So its figures are unreliable, and none is given as a value.", "The cut breaks 2.6 Sb–Se (2.66 Å) bonds per nm², besides 7.9 Sb–Se (3.22 to 3.49 Å) contacts, for the two new faces together.", "The remaining notes are on the crystal's structure and ground state.", "The crystal lies 25 meV per atom above another structure of this formula, a measured one (COD 1537807) in space group Pnma, whose strongest bonds, judged by their lengths, form chains."], "on_the_method": {"known_error": "None applies, since it gives no value."}}, "run_times": {"this_property": ["The learned potential PET-OMat, first guess at the structure, which DFT may not use (20 atoms): 17 s on 4 vCPUs (AMD EPYC).", "The learned potential PET-OMat, screening and relaxations of candidate slabs, 3 runs (at most 128 atoms): from 2.0 min (1 face) to 6.7 min (14 faces) on 16 vCPUs (AMD EPYC), summing to 11 min.", "r²SCAN+rVV10 relaxation in a fixed cell, 8 runs (cell with vacuum): from 20 s (40 atoms, 8 k-points, 5 steps) to 6.8 min (100 atoms, 6 k-points, 6 steps) on 16 vCPUs, summing to 22 min.", "r²SCAN+rVV10 single point, 12 runs: from 8 s (20 atoms, 30 k-points) to 2.0 min (100 atoms, 7 k-points, cell with vacuum) on 16 vCPUs, summing to 9.3 min.", "r²SCAN+rVV10 single point, 2 runs (20 atoms): 8 s (3 k-points, cell with vacuum) and 17 s (28 k-points) on 4 vCPUs (AMD EPYC).", "r²SCAN+rVV10 single point with band energies, 5 runs: from 11 s (20 atoms, 32 k-points, bands at 1 k-point) to 5.9 min (100 atoms, 7 k-points, bands at 16 k-points, cell with vacuum) on 16 vCPUs (Intel Xeon), summing to 17 min.", "r²SCAN+rVV10 single point with band energies (20 atoms, 12 k-points, bands at 1 k-point): 9 s on 4 vCPUs (AMD EPYC).", "HSE06 single point with band energies (20 atoms, 32 k-points, bands at 4 k-points): 64 s on 32 vCPUs (AMD EPYC).", "HSE06 single point, 3 runs (cell with vacuum): from 41 s (20 atoms, 3 k-points) to 15 min (60 atoms, 4 k-points) on 16 vCPUs (Intel Xeon), summing to 19 min.", "Together these used 22 vCPU-hours.", "These runs were for 4 cuts of its faces together."]}}